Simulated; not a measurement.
{"formula": "AgAlSeS", "space_group": "Cc", "property": "point defect", "of": {"defect": "Se vacancy"}, "method": {"name": "r²SCAN supercell at one k-point, searched from several starting structures in PBEsol, corrected for its size, and set against HSE06's band edges", "program": "VASP 6.6.1, with our DFT code for the band edges and the permittivity, and pydefect 0.10.1 for the correction", "known_error": "Seven anion vacancies' levels were 0.6 eV from measured ones on average; formation energies were 0.5 eV off for Schottky and Frenkel pairs, nearly all in halides, and a like calculation of neutral oxygen vacancies was 0.8 eV off."}, "notes": ["Charges from +2 to −4 were calculated, in a supercell of 48 atoms whose images lie 10.7 Å apart. There, at one mean-value k-point, away from Γ, VASP relaxed 20 defect structures with PBEsol, and then, with r²SCAN, the best at each charge that the defect held. A relaxation stops, often at its first step in the second functional, once it is predicted to gain under 4 meV more in the first or 8 meV in the second, and that gain is counted. One that runs out of steps may have up to 50 meV left. The size correction (after Kumagai and Oba) uses a static permittivity of 7.8 to 8.3 by axis.", "The remaining notes are on the crystal's structure and ground state.", "r²SCAN puts Cu's and Ag's filled d levels too high, so such a compound's gap is typically 0.6 to 1.1 eV too narrow, and can close."], "caution": "Some of these results are doubtful; see the notes after them.", "structure": {"cell": {"a": 8.291, "b": 8.303, "c": 6.677, "beta": 127.36}, "sites": [["Ag", "4a", 0, 0.1414, 0], ["Al", "4a", 0.016, 0.3799, 0.5011], ["Se", "4a", 0.1545, 0.1399, 0.747], ["S", "4a", 0.1173, 0.4013, 0.2543]], "relaxed_in": "r²SCAN", "starting_structure": "a calculated one, made by putting other elements into a structure from the Materials Project or the Crystallography Open Database and relaxing it with the learned potential PET-OMat"}, "values": {"host_band_gap_eV": 2.68, "stable_charges": [2, 0, -1], "transition_levels": [{"charges": "+2/0", "above_valence_band_eV": 0.84, "below_conduction_band_eV": 1.85}, {"charges": "0/-1", "above_valence_band_eV": 2.2, "below_conduction_band_eV": 0.48}], "formation_energy_with_fermi_level_at_valence_band_top_eV": {"+2": 0.46, "+1": 2.28, "0": 2.14, "-1": 4.34, "-2": 7.1}, "formation_energy_with_fermi_level_in_mid_gap_eV": 2.14, "growth_for_these_energies": {"favours_the_defect": "most", "chemical_potentials_from_elements_at_0_K_eV": {"Se": -0.74}, "in_equilibrium_with": ["elemental Ag", "solid AgAlS₂ from the Materials Project", "solid AgAlSe₂ from the Materials Project", "solid Al₂S₃ from the Materials Project"]}, "opposite_growth": {"chemical_potentials_from_elements_at_0_K_eV": {"Se": 0.0}, "in_equilibrium_with": ["elemental Se"], "adds_to_formation_energy_eV": 0.74}, "unpaired_electrons": {"+2": 0, "0": 0, "-1": 1}, "capture_of_a_carrier": {"charge_before": -1, "captures": "hole", "zero_phonon_line_eV": 2.2, "relaxation_energy_eV": 0.33, "mean_phonon_energy_meV": 28, "huang_rhys_factor": 11.8, "classical_barrier_to_nonradiative_capture_eV": 2.66, "emission_peak_if_radiative_eV": 1.87, "emission_width_at_300_K_eV": 0.32}}, "ground_state": {"method": "r²SCAN", "program": "our DFT code", "energy_above_hull_meV_per_atom": 4, "magnetic_order": "none"}, "notes_on_the_results": {"notes": ["Aligned by the mean electrostatic potential, HSE06's valence-band top lies 0.47 eV below r²SCAN's, and its conduction-band bottom 0.11 eV above r²SCAN's, whose gap is 2.10 eV with the supercell's settings. Unless it is said below, a deep level stays put while those edges move, so its depth changes by that edge's shift.", "The level (+2/0) takes more than one electron at once (negative U), and there the charge +1 lies 0.98 eV higher.", "At a charge of +2, one Al atom nearby moves 1.0 Å away from the site, and then has 2 S at 2.21 Å and 1 Se at 2.32 Å, while one other Al atom moves 0.9 Å away from the site. At a charge of 0, one Ag atom nearby moves 1.6 Å towards the site, and then has 2 Ag at 2.66 to 3.24 Å, 1 Se at 2.72 Å, 2 Al at 2.80 to 2.87 Å and 1 S at 3.02 Å, while one other Ag atom moves 1.4 Å towards the site. At a charge of −1, with one unpaired electron and 67% of the atoms' spin on two Al, two Ag, one Se and one S, one Ag atom nearby moves 1.8 Å towards the site, and then has 2 Al at 2.62 to 2.84 Å, 2 Ag at 2.67 to 3.04 Å and 1 Se at 2.77 Å, while one other Ag atom moves 1.5 Å towards the site.", "These energies put the crystal 4 meV per atom above its competing phases of other formulas, which is within the functional's error, so it is taken as level with them, which narrows the chemical potentials' range or fixes them.", "At a charge of −1 the defect can capture a hole from the valence-band top, which frees 2.20 eV. The atoms then move, by 4.9 amu^½ Å in mass-weighted distance, and give 0.33 eV to phonons, so the emission peaks at 1.87 eV. Of that relaxation, 0.09 eV is the correction for the cell's size, mostly for the ions' polarisation beyond it. The motion and its forces are only those within the cell. By the forces that set off that motion, the phonons' mean energy is 28 meV, and so the Huang–Rhys factor is 12. That makes the band 0.23 eV wide at half its height in the cold, and 0.32 eV at 300 K. The two states' parabolas cross 2.7 eV up, which is the classical barrier to capture without light. Any error in HSE06's gap passes into these energies. Stiff modes rule the phonons' mean energy, so the Huang–Rhys factor is a lower bound. In our tests in GaN, this method's emission peaks were 0.15 to 0.9 eV too low.", "These further numbers aren't settled. At a charge of +1 the search for a trapped electron found one that is bound by 1.10 eV, but only 18% of it lies on its leading atom. The distortion that traps the electron costs 0.58 eV, so that its light would peak at 1.00 eV.", "With the Fermi level at the valence-band top, the formation energy is 11.03 eV at a charge of −3 and 15.24 eV at −4. By these runs those charges are never stable, and in a larger cell the defect may not keep them.", "Only the nearest neighbours are listed, so longer bonds may be left out. HSE06 often makes so wide a gap too narrow, by a few tenths of an eV or, in the widest, by over 2 eV, so levels may lie further from one edge or both than is given, and one just inside the true gap may be missed. The edges' error also passes into the formation energies of charged states, and of those with a shallow or localised carrier."]}, "run_times": {"this_property": ["Our DFT code, r²SCAN single point (8 atoms, 60 k-points): 10 s on 4 vCPUs (AMD EPYC).", "Our DFT code, HSE06 single point with band energies (8 atoms, 60 k-points, bands at 3 k-points): 54 s on 16 vCPUs (AMD EPYC).", "Our DFT code, r²SCAN single point with band energies (8 atoms, 5×5×5 k-mesh, bands at 4 k-points): 14 s on 4 vCPUs (AMD EPYC).", "Our DFT code, r²SCAN DFPT Γ-point phonons, permittivity and Born charges with their ground state (8 atoms, 80 k-points, further k-points of its own for the field's response): 42 s on 16 vCPUs (AMD EPYC).", "pydefect, finite-size charge corrections, 28 runs: 2 to 4 s each on 4 vCPUs, summing to 76 s.", "Its runs, timed or not, include those on the perfect crystal, and any on an element, but not those behind its hull of competing phases."]}}